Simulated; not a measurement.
{"series": "Guests put into the same voids of amorphous Ni₅₀Ta₅₀, in which only the guest changes", "guest": "Al", "host": "amorphous Ni₅₀Ta₅₀", "what": "One extra Al atom, put in turn into each cell's roomiest void and the roomiest that lies 4.5 Å or more from that, and the lowest way that was found out of the place in which it comes to rest. That can be the site of a host atom, which it has pushed away. These are single hops, often uphill or with neighbours moving too, and not a path across the film.", "method": "Plane-wave PAW DFT in our DFT code, in neutral cells at the host's own lattice, with a Gaussian smearing of 0.1 eV and no vibrational terms. r²SCAN relaxed the atoms to about 0.025 eV/Å, and ran climbing-image elastic bands to 0.06, at the one k-point (¼, ¼, ¼) and without the program's default test that a top has only one unstable direction. Its energies are single points with a search for lower electronic states, on a shifted 2×2×2 mesh, with a smooth cutoff centred on 510 eV, and are extrapolated to no smearing. PBEsol and RPBE have the same structures, scaled to the host's volume in that functional, with no relaxation or search of their own, so a very low barrier can come out negative. They start from r²SCAN's state, or for a foreign guest from V to Ni afresh, with a moment on it.", "search": "The learned potential PET-MAD-S 1.6 let the guest fall, up to six times, to any lower state that it found within 2 Å or behind a barrier under 0.3 eV. It then pulled it in up to 16 directions until it rested in a well 2 Å or more away, and relaxed up to six of those paths. r²SCAN ran up to four of the lowest. From r²SCAN's start, another learned potential then made bands to up to 32 points around the guest, and r²SCAN ran up to three of the lowest. Where r²SCAN met a lower start, both searches proposed again from there, for up to six rounds in all. r²SCAN's lowest band from the last start that moves the guest 1.8 Å or more is given, with any that ends in a well preferred.", "definitions": "The solution energy is the cell's with the guest, less the host's and that of an atom of the guest's element. Where the host relaxed to a lower state once the guest was taken out, that state is the reference (host_settled_by_eV). The barrier is the path's top over its start, and the top over the element is the sum of those two. Any settling of the glass along the path counts in its top and end. An element's reference is its crystal, relaxed in each functional: face-centred cubic Al. A rate is (kT/h) exp(−barrier/kT), with that prefactor assumed, for a guest that is already at the start. It ignores the hop back, and so is no rate of diffusion. Neighbours lie within 0.45 Å of the sum of the two covalent radii. Charges and volumes are Bader's, and are null where the program warned of unstable basins at or beside the guest, and for Be, whose charges proved erratic. Moments are Hirshfeld's, and in a host that is otherwise no magnet a small one on the cell alone may be an artefact. atoms_near lists those within 3.6 Å of the guest, by their x, y and z from it in Å. band is at the one k-point, and gives each image's distance of the guest from its start in Å, and its energy in eV. Of the other bands, an unfinished one was usually stopped as too high, so its top is no saddle, and one to no well ends under 0.05 eV below its top. band's_warnings are the program's own codes. estimated_change_at_a_relaxed_volume_eV comes from the pressures and the bulk modulus, and isn't included in any value.", "lab_check": "This missed its check. In 16 scored cases in glasses of metals alone, the main method's mean barrier was on average 48% from the measured activation energy of diffusion (Hahn et al., 1987; Dörner and Mehrer, 1991; Sharma et al., 1994; Faupel et al., 2003; Rigoni et al., 2024), and too low in all, where our mark was 20%. So these single hops' barriers and rates shouldn't be taken for those of long-range diffusion. Changes between guests in one glass were off by a mean of 0.18 eV, or 65% of their measured size, and 8 of the 8 over 0.3 eV had the right sign. Ag's mean barrier in CuZr was 32% over a doubtful measurement that we had set aside beforehand. No solution energy was checked.", "known_errors": "Sites differ, so in nitrides and carbides a case's mean solution energy has a standard error of about 0.24 eV (34% of its typical size), and its mean barrier one of 0.23 eV (18%). In other hosts those are 0.16 eV (26%) and 0.18 eV (16%). A missed path leaves a barrier too high, and a missed site leaves a solution energy too high and usually its barrier too low. A settling of the glass that no run exposed counts as binding, and leaves a solution energy too low. The later rounds of the search lowered the first round's top by over 0.1 eV in 161 of 791 voids. In 5% of hops the motion across the top is chiefly the host's, so the barrier of the guest's own step may differ. In 15 cases, a search twice as hard from another seed moved 90 solution energies by a mean of 0.24 eV (31% of their mean size): 22 down and 14 up by over 0.1 eV, and at worst by 2.0. It moved 88 barriers by a mean of 0.29 eV (22% of their mean size): 22 down and 24 up by over 0.1 eV, and at worst by 2.5. It moved those 15 cases' mean barriers by a mean of 0.16 eV (12% of their mean size). Going from the one k-point to the mesh moved 1309 barriers of voids and vacancies by a mean of 0.05 eV (5% of their mean size), and a 3×3×3 mesh then moved 16 voids' barriers by a mean of 0.02 eV (1% of their mean size). VASP's r²SCAN, on the same structures, differed from 23 barriers by a mean of 0.005 eV (0.5% of their mean size). The test of a top's order left 13 voids' barriers unchanged, 12 of them in metallic glasses. Three more, in trial cells of nitrides, gave no comparison, as the repeat found a lower start. No larger cell was tried.", "the_host": {"cells": "3 periodic cells with no surface, chosen from four or five for a low energy and no strong Bragg peak, though so small a cell can be partly ordered or demixed. Learned potentials quenched them from the melt (NEP89, under 1 GPa, at about 2 and 8 K/ps). The learned PET-MAD-S 1.6 annealed each briefly and kept whichever of 450 or more local disturbances, swaps of unlike atoms among them, lowered it, and r²SCAN relaxed it to about zero stress. Such a glass can still settle further, and a deposited film can be more porous, less pure or crystalline.", "atoms_in_a_cell": {"Ni": 50, "Ta": 50}, "in_r²SCAN_without_spin": {"density_g_cm3": 13.91, "one_cell's_rough_bulk_modulus_GPa": 230, "states_at_the_Fermi_level_per_eV_and_atom": 0.83, "mean_Bader_charges_e": {"Ni": -0.81, "Ta": 0.81}}}, "over_the_voids": {"solution_energy_eV": {"count": 6, "mean": {"r²SCAN": -0.03, "PBEsol": 0.0, "RPBE": -0.02}, "r²SCAN's_range": [-0.6, 0.58], "r²SCAN's_standard_error": 0.17, "methods'_agreement_beyond_0.05_eV": {"on_each_member's_sign": {"agree": 5, "disagree": 0, "too_close_to_tell": 1}, "on_each_pair's_order": {"agree": 12, "disagree": 1, "too_close_to_tell": 2}}}, "barrier_eV": {"count": 6, "mean": {"r²SCAN": 1.13, "PBEsol": 1.14, "RPBE": 1.06}, "r²SCAN's_range": [0.77, 1.48], "r²SCAN's_standard_error": 0.11, "methods'_agreement_beyond_0.05_eV": {"on_each_member's_sign": {"agree": 6, "disagree": 0}, "on_each_pair's_order": {"agree": 13, "disagree": 1, "too_close_to_tell": 1}}}, "top_over_the_element_eV": {"count": 6, "mean": {"r²SCAN": 1.1, "PBEsol": 1.13, "RPBE": 1.04}, "r²SCAN's_range": [0.88, 1.35], "r²SCAN's_standard_error": 0.07, "methods'_agreement_beyond_0.05_eV": {"on_each_member's_sign": {"agree": 6, "disagree": 0}, "on_each_pair's_order": {"agree": 8, "disagree": 3, "too_close_to_tell": 4}}}}, "voids": [{"cell": 1, "took_the_site_of_a_host_atom": "Ni", "solution_energy_eV": {"r²SCAN": -0.18, "PBEsol": -0.14, "RPBE": -0.12}, "barrier_eV": {"r²SCAN": 1.27, "PBEsol": 1.34, "RPBE": 1.26}, "top_over_the_element_eV": {"r²SCAN": 1.1, "PBEsol": 1.2, "RPBE": 1.14}, "end_over_start_eV": {"r²SCAN": 0.34, "PBEsol": 0.36, "RPBE": 0.35}, "log10_of_the_hop's_rate_per_s": {"100 °C": {"r²SCAN": -4.3, "PBEsol": -5.2, "RPBE": -4.1, "spread": 1.1}, "400 °C": {"r²SCAN": 3.6, "PBEsol": 3.1, "RPBE": 3.7, "spread": 0.6}}, "in_r²SCAN": {"start's_distance_from_the_void_Å": 1.1, "at_the_start": {"neighbours": {"Ni": {"count": 4, "shortest_Å": 2.31, "mean_Å": 2.46}, "Ta": {"count": 7, "shortest_Å": 2.63, "mean_Å": 2.81}}, "charge_e": 1.22, "volume_Å³": 8.1, "moment_μB": 0.0, "atoms_near": "Ni 0.99 -1.16 -1.74; Ni 1.00 1.37 -1.60; Ni -2.26 0.28 0.71; Ta -0.31 -0.78 2.49; Ta 1.78 1.61 1.08; Ta -1.58 -0.24 -2.15; Ta -1.14 -2.49 -0.39; Ni 2.76 -0.04 -0.59; Ta 1.21 -2.40 1.11; Ta -0.95 2.21 1.65; Ta -1.40 2.47 -1.38; Ni 2.72 -0.50 1.79; Ni 0.75 3.47 -0.29"}, "host_atoms_displaced_over_1_Å_at_the_start": {"Ni": 2}, "rise_in_the_cell's_pressure_on_insertion_GPa": 2.04, "estimated_change_at_a_relaxed_volume_eV": {"solution_energy": -0.08, "barrier": -0.06}, "at_the_top": {"neighbours": {"Ni": {"count": 4, "shortest_Å": 2.2, "mean_Å": 2.47}, "Ta": {"count": 6, "shortest_Å": 2.55, "mean_Å": 2.73}}, "charge_e": 1.45, "volume_Å³": 7.3, "moment_μB": 0.0, "atoms_near": "Ni -1.42 1.55 0.66; Ni 1.63 -0.22 -1.58; Ni -2.33 -0.47 -0.87; Ta 0.63 0.24 2.46; Ta -0.41 -2.32 -1.20; Ta -0.65 0.69 -2.46; Ta 2.06 -1.50 0.89; Ni -0.11 -2.25 1.79; Ta -2.24 -0.65 1.74; Ta 2.10 2.03 0.55; Ni 1.73 2.22 -1.95"}, "moving_most_across_the_top": "the guest", "at_the_end": {"neighbours": {"Ni": {"count": 5, "shortest_Å": 2.27, "mean_Å": 2.43}, "Ta": {"count": 5, "shortest_Å": 2.58, "mean_Å": 2.72}}, "charge_e": null, "moment_μB": 0.0}, "jump_Å": 2.58, "neighbours_left_behind": 5, "other_atoms_that_moved_over_1_Å": ["Ta 1.6", "Ni 1.6"], "band": [[0.0, 0.0], [0.1, 0.08], [0.5, 0.44], [0.9, 0.95], [1.3, 1.17], [1.7, 1.08], [2.1, 0.86], [2.4, 0.44], [2.6, 0.19]], "other_bands'_tops_eV": ["1.17", "1.58 (unfinished)", "1.69 (unfinished)", "1.86 (unfinished)"], "moved_with_spin": false, "rise_in_the_cell's_pressure_from_start_to_top_GPa": 0.61}}, {"cell": 1, "solution_energy_eV": {"r²SCAN": 0.31, "PBEsol": 0.33, "RPBE": 0.36}, "barrier_eV": {"r²SCAN": 0.91, "PBEsol": 0.83, "RPBE": 0.74}, "top_over_the_element_eV": {"r²SCAN": 1.22, "PBEsol": 1.16, "RPBE": 1.1}, "end_over_start_eV": {"r²SCAN": 0.82, "PBEsol": 0.77, "RPBE": 0.68}, "log10_of_the_hop's_rate_per_s": {"100 °C": {"r²SCAN": 0.6, "PBEsol": 1.7, "RPBE": 2.9, "spread": 2.3}, "400 °C": {"r²SCAN": 6.4, "PBEsol": 6.9, "RPBE": 7.6, "spread": 1.2}}, "in_r²SCAN": {"start's_distance_from_the_void_Å": 1.1, "at_the_start": {"neighbours": {"Ni": {"count": 3, "shortest_Å": 2.32, "mean_Å": 2.38}, "Ta": {"count": 6, "shortest_Å": 2.61, "mean_Å": 2.78}}, "charge_e": 1.15, "volume_Å³": 8.8, "moment_μB": 0.0, "atoms_near": "Ni 0.21 -0.29 -2.29; Ni -2.22 0.29 0.69; Ni 0.31 -2.32 -0.83; Ta 1.08 -1.54 1.80; Ta -0.67 2.07 -1.51; Ta 1.50 2.32 0.49; Ta -0.53 1.13 2.54; Ta 2.50 -1.04 -0.93; Ni -2.28 -0.08 -1.83; Ta -2.19 -1.97 -0.02; Ni 2.55 0.29 1.67; Ni -1.50 2.71 0.91; Ta 2.42 1.42 -2.17"}, "host_atoms_displaced_over_1_Å_at_the_start": {"Ni": 1}, "rise_in_the_cell's_pressure_on_insertion_GPa": 2.09, "estimated_change_at_a_relaxed_volume_eV": {"solution_energy": -0.09, "barrier": -0.02}, "at_the_top": {"neighbours": {"Ni": {"count": 4, "shortest_Å": 2.35, "mean_Å": 2.5}, "Ta": {"count": 6, "shortest_Å": 2.52, "mean_Å": 2.73}}, "charge_e": null, "moment_μB": 0.0, "atoms_near": "Ni 1.45 -0.61 1.74; Ni -1.13 -1.06 -1.83; Ni -2.33 -0.45 0.59; Ta 0.22 2.18 1.23; Ta 1.29 -2.02 -0.84; Ta -1.94 1.28 -1.25; Ta -0.56 -2.09 1.69; Ta 1.53 0.35 -2.29; Ni 2.78 0.31 0.09; Ta -1.41 0.44 2.81; Ni -1.03 -3.16 -0.63; Ni -2.63 2.05 1.22; Ta 0.68 3.06 -1.71"}, "moving_most_across_the_top": "Ta, 2.8 Å from the guest", "at_the_end": {"neighbours": {"Ni": {"count": 3, "shortest_Å": 2.43, "mean_Å": 2.51}, "Ta": {"count": 7, "shortest_Å": 2.54, "mean_Å": 2.83}}, "charge_e": null, "moment_μB": 0.0}, "jump_Å": 2.33, "neighbours_left_behind": 4, "other_atoms_that_moved_over_1_Å": ["Ni 1.3", "Ta 1.1", "Ta 1.0"], "band": [[0.0, 0.0], [0.2, 0.03], [0.4, 0.22], [0.5, 0.3], [0.8, 0.28], [1.0, 0.35], [1.3, 0.71], [1.5, 0.98], [1.7, 0.87], [2.0, 0.91], [2.3, 0.87]], "other_bands'_tops_eV": ["0.98", "1.30", "1.26 (unfinished)", "1.57 (unfinished)"], "moved_with_spin": false, "rise_in_the_cell's_pressure_from_start_to_top_GPa": 0.21}}, {"cell": 2, "took_the_site_of_a_host_atom": "Ta", "solution_energy_eV": {"r²SCAN": -0.09, "PBEsol": -0.07, "RPBE": -0.03}, "barrier_eV": {"r²SCAN": 1.0, "PBEsol": 1.02, "RPBE": 0.86}, "top_over_the_element_eV": {"r²SCAN": 0.91, "PBEsol": 0.95, "RPBE": 0.83}, "end_over_start_eV": {"r²SCAN": 0.55, "PBEsol": 0.6, "RPBE": 0.48}, "log10_of_the_hop's_rate_per_s": {"100 °C": {"r²SCAN": -0.6, "PBEsol": -0.9, "RPBE": 1.3, "spread": 2.2}, "400 °C": {"r²SCAN": 5.7, "PBEsol": 5.5, "RPBE": 6.7, "spread": 1.2}}, "in_r²SCAN": {"start's_distance_from_the_void_Å": 1.7, "at_the_start": {"neighbours": {"Ni": {"count": 3, "shortest_Å": 2.56, "mean_Å": 2.68}, "Ta": {"count": 8, "shortest_Å": 2.66, "mean_Å": 2.91}}, "charge_e": 0.74, "volume_Å³": 11.5, "moment_μB": 0.0, "atoms_near": "Ni -0.34 2.44 -0.67; Ta -1.46 -1.74 1.40; Ni 2.36 -1.06 -0.69; Ta 1.70 1.03 -1.80; Ni 1.23 -1.97 1.59; Ta -2.76 0.63 0.06; Ta 2.45 0.33 1.40; Ta -1.54 -1.47 -1.97; Ni 1.49 2.50 0.71; Ta -1.22 0.92 2.59; Ta 0.58 -2.86 -0.72; Ni 0.99 -1.29 -2.67; Ta -1.94 1.38 -2.31"}, "host_atoms_displaced_over_1_Å_at_the_start": {"Ni": 2, "Ta": 2}, "rise_in_the_cell's_pressure_on_insertion_GPa": 2.4, "estimated_change_at_a_relaxed_volume_eV": {"solution_energy": -0.11, "barrier": -0.02}, "at_the_top": {"neighbours": {"Ni": {"count": 3, "shortest_Å": 2.4, "mean_Å": 2.44}, "Ta": {"count": 7, "shortest_Å": 2.48, "mean_Å": 2.72}}, "charge_e": 1.1, "volume_Å³": 8.6, "moment_μB": 0.0, "atoms_near": "Ni 1.65 1.67 -0.50; Ni -0.89 2.21 0.53; Ni -0.37 1.65 -1.81; Ta -1.63 -0.04 1.87; Ta 0.72 -0.52 -2.43; Ta 2.52 -0.60 0.22; Ta -2.59 -0.27 -1.03; Ta -1.21 -2.51 0.22; Ta 1.22 1.27 2.18; Ta 0.74 -1.58 2.44; Ni 1.31 -2.99 0.40"}, "moving_most_across_the_top": "Ta, 2.6 Å from the guest", "at_the_end": {"neighbours": {"Ni": {"count": 6, "shortest_Å": 2.35, "mean_Å": 2.43}, "Ta": {"count": 6, "shortest_Å": 2.69, "mean_Å": 2.94}}, "charge_e": null, "moment_μB": 0.0}, "jump_Å": 3.25, "neighbours_left_behind": 8, "other_atoms_that_moved_over_1_Å": ["Ta 2.4", "Ni 2.1", "Ni 1.8", "Ta 1.0"], "band": [[0.0, 0.0], [0.3, 0.13], [0.7, 0.44], [1.2, 0.85], [1.5, 0.94], [1.7, 0.51], [2.0, 0.44], [2.5, 0.47], [3.2, 0.4], [3.2, 0.56], [3.2, 0.5]], "band's_warnings": ["neb_end_point"], "other_bands'_tops_eV": ["2.19", "1.95 (unfinished)", "2.45 (unfinished)"], "moved_with_spin": false, "rise_in_the_cell's_pressure_from_start_to_top_GPa": 0.24}}, {"cell": 2, "took_the_site_of_a_host_atom": "Ni", "solution_energy_eV": {"r²SCAN": -0.6, "PBEsol": -0.5, "RPBE": -0.43}, "barrier_eV": {"r²SCAN": 1.48, "PBEsol": 1.45, "RPBE": 1.36}, "top_over_the_element_eV": {"r²SCAN": 0.88, "PBEsol": 0.94, "RPBE": 0.94}, "end_over_start_eV": {"r²SCAN": 0.46, "PBEsol": 0.37, "RPBE": 0.3}, "log10_of_the_hop's_rate_per_s": {"100 °C": {"r²SCAN": -7.1, "PBEsol": -6.7, "RPBE": -5.5, "spread": 1.6}, "400 °C": {"r²SCAN": 2.0, "PBEsol": 2.3, "RPBE": 2.9, "spread": 0.9}}, "in_r²SCAN": {"start's_distance_from_the_void_Å": 1.8, "at_the_start": {"neighbours": {"Ni": {"count": 4, "shortest_Å": 2.3, "mean_Å": 2.48}, "Ta": {"count": 7, "shortest_Å": 2.72, "mean_Å": 2.86}}, "charge_e": null, "moment_μB": 0.0, "atoms_near": "Ni -1.39 1.17 -1.41; Ni 1.41 -0.55 1.90; Ni -0.33 2.47 0.08; Ni 1.48 1.71 1.47; Ta -0.91 0.71 2.47; Ta 0.83 -2.44 -1.05; Ta 2.77 -0.43 -0.20; Ta 1.01 0.83 -2.50; Ta -2.68 -0.90 0.77; Ta -0.51 -2.19 1.89; Ta -1.41 -1.21 -2.37; Ta -3.02 1.90 0.32"}, "host_atoms_displaced_over_1_Å_at_the_start": {"Ni": 1, "Ta": 1}, "rise_in_the_cell's_pressure_on_insertion_GPa": 2.13, "estimated_change_at_a_relaxed_volume_eV": {"solution_energy": -0.09, "barrier": -0.05}, "at_the_top": {"neighbours": {"Ni": {"count": 3, "shortest_Å": 2.37, "mean_Å": 2.4}, "Ta": {"count": 8, "shortest_Å": 2.83, "mean_Å": 2.97}}, "charge_e": 0.97, "volume_Å³": 10.5, "moment_μB": 0.0, "atoms_near": "Ni -0.37 2.22 -0.74; Ni 1.31 -0.70 1.88; Ni 0.64 1.86 1.43; Ta 1.05 -2.45 -0.93; Ta -1.11 -1.29 -2.28; Ta -2.47 -1.12 0.94; Ta 1.26 0.72 -2.48; Ta -0.83 0.48 2.76; Ta -2.56 1.70 0.42; Ta 3.11 -0.59 -0.18; Ta -0.37 -2.43 2.01; Ni 2.71 1.03 1.57; Ni -3.02 0.33 -1.64"}, "moving_most_across_the_top": "Ni, 2.4 Å from the guest", "at_the_end": {"neighbours": {"Ni": {"count": 5, "shortest_Å": 2.25, "mean_Å": 2.44}, "Ta": {"count": 5, "shortest_Å": 2.71, "mean_Å": 2.87}}, "charge_e": 1.41, "volume_Å³": 7.8, "moment_μB": 0.0}, "jump_Å": 1.9, "neighbours_left_behind": 6, "other_atoms_that_moved_over_1_Å": ["Ni 2.4", "Ni 2.1", "Ni 1.6", "Ni 1.5"], "band": [[0.0, 0.0], [0.1, 0.25], [0.1, 0.62], [0.2, 1.22], [0.3, 1.4], [0.4, 1.23], [0.5, 1.02], [0.8, 0.99], [1.2, 0.88], [1.6, 0.55], [1.9, 0.37]], "other_bands'_tops_eV": ["1.53", "1.81", "1.78 (unfinished)", "1.94 (unfinished)"], "moved_with_spin": false, "rise_in_the_cell's_pressure_from_start_to_top_GPa": 0.58}}, {"cell": 3, "took_the_site_of_a_host_atom": "Ni", "solution_energy_eV": {"r²SCAN": -0.2, "PBEsol": -0.1, "RPBE": -0.19}, "barrier_eV": {"r²SCAN": 1.36, "PBEsol": 1.41, "RPBE": 1.33}, "top_over_the_element_eV": {"r²SCAN": 1.16, "PBEsol": 1.31, "RPBE": 1.13}, "end_over_start_eV": {"r²SCAN": 0.67, "PBEsol": 0.63, "RPBE": 0.53}, "log10_of_the_hop's_rate_per_s": {"100 °C": {"r²SCAN": -5.5, "PBEsol": -6.1, "RPBE": -5.0, "spread": 1.1}, "400 °C": {"r²SCAN": 3.0, "PBEsol": 2.6, "RPBE": 3.2, "spread": 0.6}}, "in_r²SCAN": {"start's_distance_from_the_void_Å": 2.4, "at_the_start": {"neighbours": {"Ni": {"count": 5, "shortest_Å": 2.23, "mean_Å": 2.44}, "Ta": {"count": 6, "shortest_Å": 2.72, "mean_Å": 2.81}}, "charge_e": null, "moment_μB": 0.0, "atoms_near": "Ni 1.03 -1.93 0.43; Ni 1.18 0.36 -1.99; Ni -1.57 -0.50 1.72; Ni 2.41 0.32 0.20; Ta 1.01 2.52 -0.17; Ta -2.09 1.74 0.01; Ta -1.31 -0.10 -2.40; Ta -0.16 1.58 2.25; Ni 0.32 -2.11 -1.85; Ta -1.75 -2.23 -0.06; Ta 1.60 -0.82 2.51; Ni -0.58 2.30 -2.36; Ni -0.45 -2.68 2.11"}, "host_atoms_displaced_over_1_Å_at_the_start": {"Ni": 1}, "rise_in_the_cell's_pressure_on_insertion_GPa": 2.3, "estimated_change_at_a_relaxed_volume_eV": {"solution_energy": -0.11, "barrier": -0.06}, "at_the_top": {"neighbours": {"Ni": {"count": 3, "shortest_Å": 2.27, "mean_Å": 2.48}, "Ta": {"count": 7, "shortest_Å": 2.59, "mean_Å": 2.91}}, "charge_e": 1.07, "volume_Å³": 9.5, "moment_μB": 0.0, "atoms_near": "Ni 1.57 -1.55 -0.55; Ni -1.54 -0.74 1.73; Ta 0.61 1.91 1.63; Ta -1.33 2.14 -0.87; Ta -1.15 -2.26 -0.88; Ni 0.31 -2.41 1.26; Ni -2.06 -0.31 -2.10; Ta 2.47 -0.56 1.57; Ta 0.07 0.14 -3.05; Ta 1.75 2.31 -0.94; Ni 2.27 0.03 -2.29; Ta 0.33 -0.50 3.27; Ta -3.38 -0.42 0.07; Ta -2.26 1.52 2.16; Ni 3.52 0.43 -0.48"}, "moving_most_across_the_top": "Ni, 2.4 Å from the guest", "at_the_end": {"neighbours": {"Ni": {"count": 3, "shortest_Å": 2.31, "mean_Å": 2.39}, "Ta": {"count": 7, "shortest_Å": 2.62, "mean_Å": 2.8}}, "charge_e": 1.17, "volume_Å³": 8.4, "moment_μB": 0.0}, "jump_Å": 1.97, "neighbours_left_behind": 5, "other_atoms_that_moved_over_1_Å": ["Ni 2.0", "Ni 1.3", "Ta 1.2"], "band": [[0.0, 0.0], [0.1, 0.16], [0.2, 0.29], [0.4, 0.58], [0.8, 1.2], [1.1, 1.35], [1.5, 1.2], [1.7, 1.03], [1.9, 0.9], [1.9, 0.88], [2.0, 0.78]], "other_bands'_tops_eV": ["1.87", "1.87", "2.72", "1.89 (unfinished)", "2.25 (unfinished)"], "moved_with_spin": false, "rise_in_the_cell's_pressure_from_start_to_top_GPa": 0.55}}, {"cell": 3, "solution_energy_eV": {"r²SCAN": 0.58, "PBEsol": 0.45, "RPBE": 0.29}, "barrier_eV": {"r²SCAN": 0.77, "PBEsol": 0.78, "RPBE": 0.79}, "top_over_the_element_eV": {"r²SCAN": 1.35, "PBEsol": 1.23, "RPBE": 1.08}, "end_over_start_eV": {"r²SCAN": -0.09, "PBEsol": -0.02, "RPBE": 0.04}, "log10_of_the_hop's_rate_per_s": {"100 °C": {"r²SCAN": 2.4, "PBEsol": 2.4, "RPBE": 2.2, "spread": 0.2}, "400 °C": {"r²SCAN": 7.4, "PBEsol": 7.3, "RPBE": 7.2, "spread": 0.2}}, "in_r²SCAN": {"start's_distance_from_the_void_Å": 1.0, "at_the_start": {"neighbours": {"Ni": {"count": 7, "shortest_Å": 2.34, "mean_Å": 2.55}, "Ta": {"count": 5, "shortest_Å": 2.58, "mean_Å": 2.74}}, "charge_e": 1.4, "volume_Å³": 7.2, "moment_μB": 0.0, "atoms_near": "Ni -2.24 -0.61 0.32; Ni -0.07 -0.18 2.34; Ni 0.76 -0.92 -2.07; Ni -1.53 0.15 -1.89; Ta 1.79 -1.83 0.29; Ta 0.11 2.05 -1.69; Ni 2.40 0.58 -1.04; Ta -1.80 1.79 1.01; Ta 1.25 2.26 1.02; Ni -0.45 -2.43 1.40; Ni 2.43 0.20 1.46; Ta -1.22 -2.35 -1.29"}, "host_atoms_displaced_over_1_Å_at_the_start": {"Ni": 3, "Ta": 2}, "rise_in_the_cell's_pressure_on_insertion_GPa": 2.2, "estimated_change_at_a_relaxed_volume_eV": {"solution_energy": -0.1, "barrier": -0.03}, "at_the_top": {"neighbours": {"Ni": {"count": 6, "shortest_Å": 2.42, "mean_Å": 2.49}, "Ta": {"count": 5, "shortest_Å": 2.51, "mean_Å": 2.76}}, "charge_e": 1.53, "volume_Å³": 6.8, "moment_μB": 0.0, "atoms_near": "Ni 2.21 -0.49 -0.85; Ni -1.95 -1.27 0.69; Ni -1.82 -0.33 -1.60; Ta 0.78 -2.31 0.61; Ni 0.23 -1.72 -1.82; Ta -0.81 2.02 -1.30; Ni 1.91 -0.13 1.66; Ni -0.48 -0.54 2.53; Ta 0.52 2.07 1.55; Ta -2.27 1.18 1.33; Ta 2.29 2.16 -0.76; Ta 0.51 0.26 -3.38"}, "moving_most_across_the_top": "Ni, 5.9 Å from the guest", "at_the_end": {"neighbours": {"Ni": {"count": 5, "shortest_Å": 2.4, "mean_Å": 2.53}, "Ta": {"count": 8, "shortest_Å": 2.79, "mean_Å": 2.99}}, "charge_e": 1.45, "volume_Å³": 7.9, "moment_μB": 0.0}, "jump_Å": 2.81, "neighbours_left_behind": 6, "other_atoms_that_moved_over_1_Å": ["Ni 2.7", "Ni 2.3", "Ta 1.9", "Ni 1.8", "Ta 1.1", "Ni 1.1"], "band": [[0.0, 0.0], [0.4, 0.39], [0.8], [1.0, 0.17], [1.1, 0.14], [1.5, 0.56], [2.4, 0.33], [2.8, -0.05], [2.9, 0.1], [2.9, -0.01], [2.8, -0.05]], "band's_warnings": ["neb_end_point"], "other_bands'_tops_eV": ["0.76", "0.67 (to no well)", "1.25 (unfinished)", "1.26 (unfinished)", "1.36 (unfinished)", "1.70 (unfinished)"], "moved_with_spin": false, "rise_in_the_cell's_pressure_from_start_to_top_GPa": 0.28}}], "run_times": ["a search for paths on the learned potential PET-MAD-S 1.6 (101 atoms): 4,204 s on 16 vCPUs (AMD EPYC).", "r²SCAN relaxations and elastic bands in our DFT code, for a guest in a void, 4 runs (101 atoms): 1,198 to 3,666 s each on 16 vCPUs (AMD EPYC).", "searches for saddles and their ends with a learned potential, and not DFT, 7 runs (101 atoms): 45 to 179 s each on one shared H100.", "r²SCAN relaxations and elastic bands in our DFT code, for a guest in a void, 10 runs (101 atoms): 59 to 137 s each on one H200.", "searches for lower electronic states, and single points in r²SCAN, PBEsol and RPBE, in our DFT code, 8 runs (100 to 101 atoms): 58 to 184 s each on one H200.", "a search for paths on the learned potential PET-MAD-S 1.6 (101 atoms): 4,238 s on 4 vCPUs (AMD EPYC).", "r²SCAN relaxation of an element's crystal in our DFT code (1 atoms): 6 s on 8 vCPUs (AMD EPYC).", "PBEsol relaxation of an element's crystal in our DFT code (1 atoms): 5 s on 8 vCPUs (AMD EPYC).", "RPBE relaxation of an element's crystal in our DFT code (1 atoms): 6 s on 8 vCPUs (AMD EPYC).", "searches for lower electronic states, and single points in r²SCAN, PBEsol and RPBE, in our DFT code (100 atoms): 60 s on one H100."]}